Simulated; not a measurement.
{"material": "amorphous Al₅₈Hf₂₅Si₁₇ oxynitride with 19% N", "family": "amorphous high-κ oxides", "design": {"base": "Al", "second": "Hf", "second_percent": 25, "third": "Si", "third_percent": 17, "fourth": null, "fourth_percent": 0, "nitrogen": 19}, "nominal_atomic_percent": {"Al": 22.64, "Hf": 9.76, "N": 11.58, "O": 49.38, "Si": 6.64}, "method": "One cell of this glass, which learned potentials quenched from the melt and DFT then relaxed. One cell's values scatter about the glass's. Springs kept the hot anions from pairing. So fast a quench leaves more disorder than a real glass has, and the composition may really crystallise or unmix. VASP then calculated the cells in r²SCAN+rVV10 at one k-point, without spin. A cell counts as relaxed if no force is over 0.15 eV/Å. A learned potential proposes how the ions follow a strain or a field, and directions in which it slides are pinned. That can leave one cell's modulus a fifth too high. The moduli are Voigt's averages, an upper bound. Neighbours are counted within 1.32 times the cation's usual distance to its three nearest anions, and their means are over the cations. The mean bond length averages each kind of bond's median. The formation energy is from the elements' crystals and molecules, whose runs had their own cutoff and k-meshes, with no correction. The electrons' responses are plain r²SCAN's. The spectrum is of independent electrons on a finer mesh, with the empty bands raised by HSE06's shift. Tauc's line is fitted where α is 30,000 to 200,000 per cm, and no gap is given where it ends well below the cells' lowest transitions. The index is at 633 nm, from ε∞ in a finite field, with that spectrum's dispersion.", "check_against_measurements": {"summary": "Against measurements on dense films and bulk glasses of oxides and oxynitrides, this method's mean error, and its root-mean-square error in a change, were: density 1% low and 5% (45 cases); Young's modulus 18% low and 21% (29 cases); index 1% high and 3% (34 cases); dielectric constant κ 3% low and 37% (76 cases); Tauc gap 13% low and 23% (31 cases, and 1 with no value). Over amorphous materials of all sorts, they were 1% high and 2% for 50 bond lengths, and 1% high and 13% for 53 coordination numbers. No formation energy or thermal conductivity was compared.", "properties": {"density": {"bar": "met", "least_change_taken_as_resolved": "12%"}, "Young's modulus": {"bar": "missed, with an error in a change of 21% (23% among films), against a bar of 11% and 64% for predicting no change", "least_change_taken_as_resolved": "26%"}, "refractive index": {"bar": "missed, with an error in a change of 4.1% among films, against a bar of 3.5% and 19% for predicting no change", "least_change_taken_as_resolved": "7%"}, "dielectric constant κ": {"bar": "missed, with an error in a change of 37% (45% among films), against a bar of 15% and 90% for predicting no change", "least_change_taken_as_resolved": "57%"}, "Tauc gap": {"bar": "missed, with an error in a change of 23%, against a bar of 9% and 39% for predicting no change", "least_change_taken_as_resolved": "26%"}, "mean bond length": {"bar": "missed, with an error in a change of 2.7% among films, against a bar of 2% and 22% for predicting no change", "least_change_taken_as_resolved": "4%"}, "mean coordination number": {"bar": "missed, with an error in a change of 13% (15% among films), against a bar of 10% and 69% for predicting no change", "least_change_taken_as_resolved": "17%"}}}, "atoms_in_the_cell": {"Al": 23, "Hf": 9, "N": 11, "O": 48, "Si": 6}, "density_g_per_cm3": 5.254, "youngs_modulus_gpa": 184.592, "mean_coordination": 5.026, "mean_bond_length_angstrom": 1.907, "formation_energy_ev_per_atom": -2.914, "bulk_modulus_gpa": 142.859, "shear_modulus_gpa": 71.845, "failures": [], "structure_from_the_learned_potential": {"cubic_cell_side_angstrom": 10.177, "positions_angstrom": {"Al": [[2.842, 9.755, 8.558], [8.05, 0.298, 2.712], [3.573, 0.93, 5.362], [9.334, 5.655, 6.701], [3.783, 7.966, 4.876], [3.45, 5.88, 2.62], [2.7, 3.433, 7.553], [0.18, 9.562, 1.385], [9.615, 2.644, 1.155], [5.524, 8.227, 2.386], [5.256, 0.871, 3.046], [3.079, 6.117, 7.33], [7.92, 3.078, 3.975], [5.578, 9.742, 9.886], [5.911, 9.874, 6.328], [5.015, 3.991, 6.018], [6.72, 5.585, 4.35], [7.627, 3.212, 6.788], [8.728, 5.397, 9.399], [0.554, 7.373, 3.135], [4.741, 6.215, 9.994], [8.139, 0.673, 9.846], [8.667, 5.213, 1.879]], "Hf": [[1.729, 4.716, 0.258], [6.306, 3.159, 1.095], [6.305, 6.983, 6.901], [0.795, 4.468, 3.866], [8.69, 0.395, 6.551], [2.706, 1.738, 0.542], [1.415, 8.942, 6.078], [5.319, 1.941, 8.264], [8.332, 8.059, 4.457]], "N": [[2.67, 9.496, 4.454], [0.832, 2.791, 10.116], [1.118, 2.609, 7.331], [9.115, 1.261, 8.425], [8.939, 2.557, 5.572], [6.439, 1.472, 9.95], [7.93, 6.338, 5.702], [2.252, 3.617, 2.006], [4.549, 2.208, 1.652], [5.556, 7.81, 0.51], [9.104, 0.86, 1.265]], "O": [[1.436, 2.76, 4.659], [0.422, 0.591, 5.742], [1.691, 0.552, 1.943], [5.08, 8.299, 5.985], [6.025, 3.698, 7.576], [5.577, 4.72, 0.234], [9.868, 6.559, 8.279], [2.646, 7.241, 6.024], [9.485, 3.441, 2.786], [10.137, 5.425, 0.559], [1.868, 6.101, 3.332], [5.25, 0.355, 4.836], [3.756, 1.959, 3.905], [4.375, 4.527, 3.322], [4.564, 6.543, 8.233], [1.916, 8.189, 8.314], [8.595, 4.443, 7.821], [8.297, 3.834, 0.524], [3.393, 4.611, 6.433], [3.286, 6.03, 0.848], [4.137, 9.671, 2.345], [10.13, 8.612, 10.081], [7.27, 4.588, 2.917], [9.29, 8.694, 2.587], [1.604, 8.393, 2.117], [6.758, 7.254, 3.437], [2.217, 5.062, 8.52], [8.236, 10.109, 4.458], [2.924, 0.017, 6.862], [8.036, 6.499, 0.752], [7.037, 1.908, 2.946], [6.476, 9.753, 2.343], [7.262, 6.717, 8.716], [3.819, 0.04, 9.965], [6.663, 3.688, 5.169], [4.121, 2.31, 6.472], [3.533, 2.714, 9.03], [4.237, 7.304, 3.295], [5.393, 5.748, 5.563], [7.445, 9.172, 9.771], [9.902, 8.945, 7.364], [9.529, 6.06, 3.168], [5.305, 9.948, 8.053], [0.187, 7.947, 4.8], [1.541, 0.611, 9.2], [0.399, 5.094, 5.659], [6.845, 1.348, 6.823], [7.415, 8.862, 6.43]], "Si": [[0.5, 1.842, 8.701], [2.57, 9.573, 2.774], [0.274, 8.071, 8.635], [0.449, 2.264, 5.821], [7.155, 7.581, 10.117], [3.671, 3.146, 2.797]]}}, "structure_relaxed_by_dft": {"cubic_cell_side_angstrom": 10.159, "positions_angstrom": {"Al": [[2.853, 9.739, 8.547], [8.061, 0.259, 2.705], [3.571, 0.922, 5.352], [9.323, 5.633, 6.7], [3.781, 7.94, 4.864], [3.442, 5.863, 2.611], [2.703, 3.421, 7.53], [0.185, 9.559, 1.37], [9.605, 2.652, 1.153], [5.51, 8.215, 2.377], [5.266, 0.873, 3.039], [3.062, 6.1, 7.303], [7.905, 3.061, 3.971], [5.574, 9.743, 9.894], [5.902, 9.854, 6.324], [5.009, 3.977, 6.004], [6.69, 5.566, 4.337], [7.613, 3.193, 6.774], [8.702, 5.369, 9.389], [0.552, 7.37, 3.124], [4.725, 6.212, 9.973], [8.123, 0.684, 9.826], [8.649, 5.215, 1.879]], "Hf": [[1.725, 4.725, 0.246], [6.297, 3.167, 1.125], [6.284, 6.966, 6.892], [0.785, 4.474, 3.862], [8.674, 0.374, 6.531], [2.7, 1.745, 0.542], [1.414, 8.929, 6.077], [5.306, 1.933, 8.259], [8.319, 8.016, 4.451]], "N": [[2.67, 9.477, 4.449], [0.831, 2.797, 10.094], [1.118, 2.605, 7.308], [9.097, 1.267, 8.401], [8.924, 2.557, 5.548], [6.426, 1.47, 9.949], [7.916, 6.304, 5.69], [2.256, 3.614, 1.998], [4.55, 2.193, 1.656], [5.543, 7.802, 0.501], [9.098, 0.869, 1.255]], "O": [[1.43, 2.758, 4.63], [0.421, 0.588, 5.734], [1.688, 0.556, 1.942], [5.068, 8.286, 5.974], [6.018, 3.689, 7.563], [5.572, 4.73, 0.25], [9.848, 6.531, 8.284], [2.638, 7.218, 5.999], [9.458, 3.457, 2.779], [10.119, 5.411, 0.591], [1.857, 6.094, 3.312], [5.256, 0.361, 4.831], [3.748, 1.952, 3.905], [4.377, 4.518, 3.322], [4.544, 6.531, 8.214], [1.913, 8.175, 8.292], [8.58, 4.417, 7.812], [8.281, 3.835, 0.512], [3.388, 4.599, 6.413], [3.275, 6.03, 0.843], [4.138, 9.647, 2.346], [10.112, 8.587, 10.068], [7.246, 4.574, 2.9], [9.26, 8.714, 2.575], [1.598, 8.383, 2.107], [6.734, 7.235, 3.426], [2.2, 5.059, 8.492], [8.219, 10.08, 4.459], [2.922, 0.02, 6.85], [8.019, 6.494, 0.756], [7.03, 1.896, 2.935], [6.473, 9.731, 2.322], [7.247, 6.698, 8.699], [3.817, 0.048, 9.96], [6.642, 3.674, 5.15], [4.111, 2.302, 6.47], [3.526, 2.734, 9.022], [4.224, 7.289, 3.282], [5.373, 5.743, 5.555], [7.437, 9.162, 9.745], [9.875, 8.912, 7.345], [9.486, 6.082, 3.178], [5.29, 9.931, 8.046], [0.196, 7.953, 4.783], [1.549, 0.616, 9.182], [0.422, 5.105, 5.662], [6.838, 1.34, 6.828], [7.403, 8.832, 6.431]], "Si": [[0.499, 1.842, 8.679], [2.569, 9.559, 2.769], [0.271, 8.046, 8.623], [0.448, 2.263, 5.801], [7.142, 7.574, 10.097], [3.669, 3.132, 2.793]]}}, "run_times": ["melt and quench on the learned potential PET-MAD-S 1.6 (with VASP's single points, to correct its pressure), 6 runs (97 to 105 atoms): 5,877 to 6,960 s each on 4 vCPUs (AMD EPYC).", "r²SCAN+rVV10 relaxation in VASP, 6 runs (97 to 105 atoms): 225 to 356 s each on 16 vCPUs (AMD EPYC, Intel Xeon).", "r²SCAN response to a field in VASP, 4 runs (100 to 105 atoms): 998 to 1,543 s each on 16 vCPUs (AMD EPYC).", "r²SCAN+rVV10 force constants in VASP, 4 runs (100 to 105 atoms): 427 to 816 s each on 16 vCPUs (AMD EPYC, Intel Xeon).", "r²SCAN+rVV10 elastic constants in VASP, 6 runs (97 to 105 atoms): 566 to 917 s each on 16 vCPUs (AMD EPYC, Intel Xeon).", "HSE06 levels in VASP, 4 runs (100 to 105 atoms): 124 to 165 s each on 16 vCPUs (AMD EPYC, Intel Xeon).", "r²SCAN optical spectrum in VASP, 4 runs (100 to 105 atoms): 384 to 647 s each on 16 vCPUs (AMD EPYC, Intel Xeon)."]}